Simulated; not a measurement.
{"formula": "WCoNi2", "space_group": "Cmcm", "property": "relaxed structure and formation energy", "method": {"name": "r²SCAN", "program": "dft", "known_error": "On magnetic metals in our tests, it missed measured formation enthalpies by 0.08 eV per atom and volumes by 2% on average. Its competing phases and elements may have used any of our builds. Put on one zero, their energies agreed within 0.13 meV per atom in nine of ten, but about one magnetic run in fifty ended in another state."}, "notes": ["A learned potential took the relaxation's first steps, and DFT finished it. No distortion of lower symmetry was looked for, except any that an order of spins or orbitals brings, so the crystal may be unstable against one.", "The values with spin–orbit coupling rest on a further run, with no atom moved and the spins started along c. All the others leave it out.", "The hull is built from a list of measured and predicted phases of these elements, in the same method. Most of those were relaxed by a learned potential and then loosely by DFT, which in a few left the potential's cell as it was.", "In our tests the cohesive energies of 22 transition metals missed by 0.4 eV per atom on average, and a compound carries its elements' errors in proportion.", "The states at the Fermi level are averaged over about 0.1 eV.", "The formation energy is relative to bcc W, ferromagnetic fcc Co (lower in r²SCAN than its usual form) and ferromagnetic fcc Ni.", "Our list of phases has no other structure of this formula, so none was compared.", "r²SCAN puts the magnetic metals Cr, Fe and Co too low in energy beside many of their compounds, so one that has been made can seem unstable, most of all where that element is among its competing phases. In our tests, the formation energies of CoSb, Co₂P, Zr₂Co, HfCo₂, FeGe, FeSi and Cr₃Si lay about 0.1 to 0.2 eV per atom above measured ones, but those of Pt's alloys with Cr or Fe (CrPt₃, FePt, FePt₃ and Fe₃Pt) lay about as far below.", "r²SCAN can give a metal moments that are too large, or that the real one lacks, and can choose the wrong order."], "values": {"formation_energy_eV_per_atom": 0.027, "energy_above_hull_meV_per_atom": 73, "cohesive_energy_eV_per_atom": 5.47, "band_gap_eV": 0.0, "states_at_fermi_level_per_eV_per_atom": 0.46, "unenhanced_sommerfeld_coefficient_mJ_per_K2_per_mol_of_atoms": 1.08, "density_g_per_cm3": 12.94, "volume_Å3_per_atom": 11.56, "magnetic_order": "antiferromagnetic", "kind_of_order_is_decided_in_this_method": true, "net_moment_μB_per_formula_unit": 0.0, "formation_energy_with_spin_orbit_eV_per_atom": 0.033, "band_gap_with_spin_orbit_eV": 0.0, "states_at_fermi_level_with_spin_orbit_per_eV_per_atom": 0.5, "dimensions_of_bonding": 3, "is_polar": false, "nearest_neighbours_Å": {"Ni–Ni": 2.48, "W–Co": 2.5}, "neighbours": {"W": "4 Co (2 at 2.50 and 2 at 2.51 Å) and 8 Ni (2 at 2.53, 2 at 2.56 and 4 at 2.58 Å) [anticuboctahedron]", "Co": "4 W (2 at 2.50 and 2 at 2.51 Å) and 8 Ni (2 at 2.51, 4 at 2.56 and 2 at 2.57 Å) [anticuboctahedron]", "Ni": "4 Ni (1 at 2.48, 2 at 2.50 and 1 at 2.51 Å), 4 Co (1 at 2.51, 2 at 2.56 and 1 at 2.57 Å) and 4 W (1 at 2.53, 1 at 2.56 and 2 at 2.58 Å) [anticuboctahedron]"}, "shortest_distances_of_other_pairs_Å": {"W–W": 3.52, "Co–Co": 3.56}, "lowest_mixture_of_other_formulas": [{"formula": "WNi3", "space_group": "Pmmn", "share_of_atoms": 0.667, "formation_energy_eV_per_atom": -0.068, "structure_is_by_analogy": true}, {"formula": "Co", "share_of_atoms": 0.25}, {"formula": "W", "share_of_atoms": 0.083}], "energy_above_that_mixture_meV_per_atom": 73}, "structure": {"cell": {"a": 4.99, "b": 8.869, "c": 4.178}, "sites": [["W", "4c", 0, 0.1742, 0.25], ["Co", "4c", 0, 0.6691, 0.25], ["Ni", "8g", 0.2484, 0.4225, 0.25]], "relaxed_in": "r²SCAN", "before_relaxation": {"source": "a calculated one from the Alexandria database", "space_group": "Cmcm", "cell": {"a": 5.026, "b": 8.942, "c": 4.219}, "sites": [["W", "4c", 0, 0.1743, 0.25], ["Co", "4c", 0, 0.6695, 0.25], ["Ni", "8g", 0.2493, 0.4226, 0.25]]}}, "run_times": {"relaxation_and_ground_state": ["The learned potential PET-OMat, first guess at the structure, which DFT may not use (8 atoms): 10 s on 4 vCPUs (AMD EPYC).", "r²SCAN single point, 6 runs (8 atoms): from 7 s (96 k-points, spin-polarised) to 29 s (504 k-points, spin-polarised, light settings) on 4 vCPUs, summing to 1.8 min.", "r²SCAN single point, 10 runs (spin-polarised): from 14 s (16 atoms, 252 k-points, light settings) to 34 s (16 atoms, 256 k-points, light settings) on 16 vCPUs (AMD EPYC), summing to 3.7 min.", "r²SCAN relaxation, 3 runs (spin-polarised, 5 steps): from 13 s (8 atoms, 420 k-points) to 22 s (16 atoms, 210 k-points) on 16 vCPUs (AMD EPYC), summing to 51 s.", "r²SCAN single point with band energies (16 atoms, 448 k-points, bands at 240 k-points, spin-polarised): 44 s on 16 vCPUs (AMD EPYC).", "r²SCAN single point with density of states (16 atoms, 108 k-points, 864-point k-mesh for the density of states, spin-polarised): 23 s on 16 vCPUs (AMD EPYC).", "r²SCAN+SOC single point with density of states (16 atoms, 108 k-points, 864-point k-mesh for the density of states): 97 s on 16 vCPUs (AMD EPYC).", "Together these used 2.1 vCPU-hours."]}}